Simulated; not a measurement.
{"formula": "FeNi3Pt", "space_group": "P-1", "property": "band gap", "method": {"name": "HSE06, without phonons or spin–orbit coupling", "program": "dft", "known_error": "In our tests HSE06 closed several narrow gaps, of up to 0.3 eV, and an optical one of 0.75 eV. A zero can also be false where the real crystal has a lower symmetry."}, "notes": ["The remaining notes are on the crystal's structure and ground state.", "r²SCAN puts the magnetic metals Cr, Fe and Co too low in energy beside many of their compounds, so one that has been made can seem unstable, most of all where that element is among its competing phases.", "r²SCAN can give a metal moments that are too large, or that the real one lacks, and can choose the wrong order."], "structure": {"cell": {"a": 4.435, "b": 4.442, "c": 6.777, "alpha": 70.75, "beta": 71.01, "gamma": 80.65}, "sites": [["Fe", "2i", 0.1733, 0.2367, 0.4447], ["Ni", "2i", 0.254, 0.757, 0.7444], ["Ni", "2i", 0.3579, 0.2447, 0.0504], ["Ni", "2i", 0.4453, 0.7483, 0.3573], ["Pt", "2i", 0.0478, 0.7346, 0.1591]], "relaxed_in": "r²SCAN", "starting_structure": "a calculated one from the Alexandria database"}, "values": {"band_gap_eV": 0.0}, "ground_state": {"method": "r²SCAN", "program": "dft", "energy_above_hull_meV_per_atom": 66, "band_gap_eV": 0.0, "band_gap_with_spin_orbit_eV": 0.0, "magnetic_order": "ferromagnetic"}, "notes_on_the_results": {"notes": ["Neither spin has a gap at the Fermi level in HSE06."]}, "run_times": {"this_property": ["HSE06 single point with band energies (10 atoms, 140 k-points, bands at 18 k-points, spin-polarised): 2.6 min on 16 vCPUs (AMD EPYC).", "HSE06 single point (10 atoms, 140 k-points, spin-polarised): 2.5 min on 16 vCPUs (AMD EPYC).", "Together these used 83 vCPU-minutes."]}}